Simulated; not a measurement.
{"material": "amorphous SiO₂/largely crystalline HfO₂ with an oxide layer of 75% Ti and 25% Mo", "family": "dipole layers between amorphous silica and largely crystalline hafnia", "design": {"dopant": "Ti", "codopant": "Mo", "share": 25}, "added_cations_1e14_per_cm2": {"Mo": 1.81, "Ti": 5.44}, "method": "Learned potentials made this structure. NEP89 quenched the two films, and PET-MAD relaxed them, and then, with every mass set to 25 u, melted the middle of the stack at 5000 K, held it at 3200 K for 4.5 ps, cooled it to 1400 K in 9 ps and then to 100 K, and relaxed it. r²SCAN at 500 eV (PAW, Γ point, dipole correction) then relaxed it for up to 12 steps, towards 0.12 eV/Å. Atoms tagged 0 stayed where the potentials put them, and those tagged 2 moved as one body. The undoped stacks' and crystalline oxides' values were calculated beforehand in the DFT code, with the same PAW files. A threshold shift is the vacuum step of a blank, which is the same stack with a layer of HfO₂, less this stack's.", "check_against_measurements": "This method missed its check: for six elements, differences between mean shifts were 0.32 V off, where 0.25 was allowed and predicting no change gives 0.44. That supports a large change's direction, and not its size. The other quantities are unchecked. No measured shift was compared for Mo. Measured with Ti alone, in other stacks: about +0.25 V for 1 nm of its oxide (Maeng et al., Applied Physics Letters 96, 082905, 2010).", "limits": "There is no silicon channel, gate metal or fixed charge, and the layer was put at the interface by hand. The potentials have no explicit long-range electrostatics. PET-MAD's energies favour large dipoles more than r²SCAN's do, so it probably exaggerates differences between layers. The slab's free faces can set its gap. The melt's height is fixed by an assumed volume for each oxide, which the added thickness mostly repeats.", "note": "This is one small glass. Its step scatters from glass to glass by 0.6 to 1.2 V, depending on the layer, so only the mean of many is a prediction. A state's shares are as the DFT code divides it among the atoms, and another division would give other shares.", "zero_of_the_shifts": "The blank only adds HfO₂ to HfO₂, which should shift nothing, yet its vacuum step lies 0.26 ± 0.05 V from that of the stack with no layer, for an unknown cause. So the zero of these shifts is unsure by about that much, and those from the blank were mostly more negative than the measured ones. This layer's mean shift is negative from the blank and positive from the stack with no layer, so the calculation doesn't show which way it moves a threshold.", "threshold_shift_of_all_cells_V": {"mean": -0.128, "standard_error": 0.061, "cells": 125, "mean_from_the_stack_with_no_layer": 0.131}, "r2SCAN": {"vacuum_step_hafnia_less_silica_eV": -1.769, "slab_gap_eV": 2.774, "highest_filled_state_shares": {"O": 0.95, "Si": 0.0, "Hf": 0.05, "Ti": 0.0, "Mo": 0.0}, "lowest_empty_state_shares": {"O": 0.36, "Si": 0.0, "Hf": 0.04, "Ti": 0.14, "Mo": 0.46}, "threshold_shift_V": 0.793, "largest_force_left_eV_per_angstrom": 0.508, "dopants": {"Mo": {"effective_coordination_number": 4.15, "oxygen_bond_angstrom": 1.811, "share_of_its_oxygens_on_Si": 0.0, "share_of_its_oxygens_on_Hf": 0.6}, "Ti": {"effective_coordination_number": 4.39, "oxygen_bond_angstrom": 1.875, "share_of_its_oxygens_on_Si": 0.12, "share_of_its_oxygens_on_Hf": 0.68}}, "Si_O_Si_bridges": 46, "oxygens_on_one_Si": 4, "O_O_bonds": 0}, "structure_from_the_learned_potentials": {"cell_angstrom": [10.5, 10.5, 30.0], "elements": "O O O O O O Si O Si Si Si O O O O O Si Si Si O O O O O O Si Si Si O O O Si O O O O Si O O O O Si O O O O Si Si O O Si Si O O Si O O O O O Si Si Si Si O O O Si O O O Si O O Hf O O Hf O Hf O O O Hf O Hf O O O O Hf O Hf Hf Hf Hf O O O O O O Hf O O O Hf O Hf O O O O Hf O O Hf Hf O O O Hf O O Hf O Hf O O O Hf Hf O O O Hf Hf O O O O Hf O O O Ti O Ti O O O O O O Mo O O O O Ti O O O O Ti Mo O O Ti Ti", "tags": "10111001101101000101001001100010000101111001000010001111001111100101010121112212222122111221211121121122211112112222121221122112211122122111222111111111111111111111111111", "positions_angstrom": [[7.944, 2.68, 10.051], [5.072, 6.774, 6.739], [5.836, 5.771, 9.97], [8.212, 4.34, 12.064], [1.242, 8.196, 12.282], [7.881, 7.636, 6.401], [1.552, 8.604, 6.744], [5.925, 8.149, 11.152], [4.211, 5.636, 10.003], [4.148, 9.952, 6.576], [7.011, 0.228, 11.854], [3.698, 7.043, 10.693], [2.979, 3.093, 6.646], [3.572, 2.118, 12.217], [3.766, 5.393, 8.468], [9.77, 1.144, 8.833], [4.413, 2.364, 6.877], [4.613, 7.609, 11.962], [8.202, 1.289, 9.237], [3.699, 4.383, 10.883], [1.189, 4.68, 8.228], [5.832, 3.13, 6.569], [2.45, 10.442, 12.429], [2.469, 7.542, 7.608], [9.342, 5.638, 5.68], [1.145, 6.622, 11.847], [3.877, 0.58, 11.966], [9.357, 4.074, 6.127], [6.7, 7.83, 8.593], [0.802, 9.751, 7.607], [1.16, 6.483, 10.211], [0.252, 5.694, 9.089], [4.373, 0.968, 6.029], [9.897, 6.681, 8.088], [2.63, 5.498, 6.145], [8.11, 6.756, 10.741], [3.447, 0.871, 9.03], [7.661, 1.636, 12.396], [0.814, 9.903, 10.23], [5.871, 3.312, 11.672], [10.181, 6.048, 12.275], [7.42, 2.819, 6.849], [1.883, 1.278, 8.847], [4.014, 4.092, 13.572], [0.444, 3.66, 6.039], [4.423, 2.023, 8.466], [1.805, 4.212, 6.771], [0.62, 0.262, 8.847], [5.428, 0.237, 12.329], [3.784, 10.035, 8.169], [9.432, 7.019, 6.548], [6.34, 7.835, 7.015], [3.848, 8.477, 13.088], [9.715, 4.849, 9.984], [6.685, 7.157, 10.082], [2.279, 5.939, 12.796], [8.34, 2.939, 5.441], [7.462, 1.465, 7.782], [6.946, 3.722, 14.628], [3.897, 0.292, 10.412], [4.345, 3.501, 12.091], [9.009, 5.503, 11.287], [3.691, 5.661, 13.622], [3.541, 6.37, 7.194], [8.438, 3.956, 7.525], [7.464, 0.18, 10.229], [2.795, 9.296, 5.871], [7.443, 3.011, 11.561], [5.598, 9.187, 6.451], [7.692, 9.51, 12.649], [0.24, 7.899, 6.004], [1.103, 9.772, 11.817], [7.775, 3.123, 22.541], [3.748, 1.264, 16.67], [7.617, 6.752, 20.437], [0.575, 9.755, 19.78], [7.774, 10.124, 22.541], [3.936, 1.369, 23.038], [9.319, 7.811, 14.37], [1.271, 6.618, 24.133], [7.819, 1.371, 24.498], [10.303, 6.62, 22.739], [10.302, 3.12, 22.741], [7.81, 2.973, 20.487], [2.566, 4.869, 24.509], [1.271, 3.118, 24.134], [3.826, 4.627, 20.756], [4.975, 6.259, 12.802], [1.256, 7.132, 15.253], [7.818, 4.871, 24.496], [6.526, 3.118, 24.128], [6.237, 8.408, 20.471], [9.188, 4.87, 23.026], [2.444, 10.194, 20.369], [4.656, 4.727, 18.804], [9.645, 8.726, 18.762], [0.125, 1.369, 24.554], [1.27, 1.547, 20.674], [8.722, 8.482, 16.932], [5.379, 1.368, 24.559], [1.875, 0.962, 18.237], [1.417, 2.486, 15.879], [1.272, 10.118, 24.134], [0.124, 4.87, 24.555], [2.525, 6.622, 22.552], [9.146, 3.069, 18.952], [2.208, 3.384, 20.485], [9.008, 1.309, 20.843], [1.676, 9.795, 17.04], [10.301, 10.118, 22.742], [3.775, 1.229, 20.916], [6.438, 1.425, 20.988], [5.049, 10.119, 22.746], [6.525, 6.618, 24.127], [2.566, 1.372, 24.51], [5.378, 8.368, 24.559], [9.806, 7.013, 16.097], [9.189, 1.369, 23.026], [10.334, 10.327, 12.607], [2.524, 3.123, 22.55], [7.776, 6.623, 22.541], [10.192, 4.834, 18.95], [5.961, 4.437, 17.114], [2.566, 8.371, 24.508], [3.938, 8.368, 23.036], [0.874, 4.849, 20.472], [2.41, 6.265, 16.778], [5.378, 4.869, 24.559], [7.818, 8.37, 24.495], [0.6, 5.542, 17.269], [7.249, 10.124, 20.509], [10.444, 1.371, 19.159], [0.124, 8.368, 24.556], [5.05, 3.119, 22.746], [5.873, 6.166, 19.6], [6.526, 10.118, 24.128], [9.189, 8.369, 23.025], [3.63, 8.534, 20.876], [6.152, 3.353, 19.443], [5.513, 8.319, 17.897], [5.05, 6.618, 22.744], [3.936, 4.868, 23.037], [2.524, 10.125, 22.552], [8.545, 4.887, 20.791], [3.678, 2.858, 18.973], [2.492, 8.417, 14.498], [3.147, 4.33, 17.074], [4.623, 7.832, 19.426], [8.774, 8.492, 20.761], [5.548, 0.28, 18.871], [10.206, 0.118, 17.441], [6.396, 10.291, 16.371], [3.549, 6.508, 18.476], [3.259, 9.416, 18.584], [2.533, 2.502, 17.143], [0.788, 8.073, 17.573], [3.575, 6.296, 15.091], [7.887, 2.142, 16.74], [3.4, 8.817, 16.119], [8.182, 0.134, 16.687], [1.39, 9.727, 15.018], [8.647, 5.206, 16.329], [1.097, 3.168, 18.572], [8.805, 0.123, 15.056], [4.883, 9.821, 17.22], [7.405, 3.839, 16.234], [8.248, 10.286, 18.804], [9.103, 6.676, 18.963], [5.091, 1.754, 19.726], [9.148, 9.476, 13.698]]}, "structure_after_r2SCAN": {"cell_angstrom": [10.5, 10.5, 30.0], "elements": "O O O O O O Si O Si Si Si O O O O O Si Si Si O O O O O O Si Si Si O O O Si O O O O Si O O O O Si O O O O Si Si O O Si Si O O Si O O O O O Si Si Si Si O O O Si O O O Si O O Hf O O Hf O Hf O O O Hf O Hf O O O O Hf O Hf Hf Hf Hf O O O O O O Hf O O O Hf O Hf O O O O Hf O O Hf Hf O O O Hf O O Hf O Hf O O O Hf Hf O O O Hf Hf O O O O Hf O O O Ti O Ti O O O O O O Mo O O O O Ti O O O O Ti Mo O O Ti Ti", "tags": "10111001101101000101001001100010000101111001000010001111001111100101010121112212222122111221211121121122211112112222121221122112211122122111222111111111111111111111111111", "positions_angstrom": [[7.929, 2.686, 10.034], [5.072, 6.774, 6.739], [5.847, 5.788, 9.983], [8.214, 4.372, 12.043], [1.309, 8.213, 12.208], [7.881, 7.636, 6.401], [1.552, 8.604, 6.744], [5.975, 8.199, 11.123], [4.219, 5.678, 9.996], [4.148, 9.952, 6.576], [7.001, 0.293, 11.868], [3.724, 7.108, 10.652], [2.979, 3.093, 6.646], [3.55, 2.165, 12.176], [3.766, 5.393, 8.468], [9.77, 1.144, 8.833], [4.413, 2.364, 6.877], [4.643, 7.693, 11.912], [8.202, 1.289, 9.237], [3.697, 4.434, 10.878], [1.189, 4.68, 8.228], [5.832, 3.13, 6.569], [2.416, 10.479, 12.457], [2.469, 7.542, 7.608], [9.342, 5.638, 5.68], [1.159, 6.636, 11.84], [3.853, 0.619, 11.959], [9.357, 4.074, 6.127], [6.7, 7.83, 8.593], [0.802, 9.751, 7.607], [1.178, 6.468, 10.205], [0.252, 5.694, 9.089], [4.373, 0.968, 6.029], [9.897, 6.681, 8.088], [2.63, 5.498, 6.145], [8.134, 6.786, 10.723], [3.447, 0.871, 9.03], [7.683, 1.688, 12.395], [0.82, 9.892, 10.205], [5.869, 3.33, 11.657], [10.177, 6.109, 12.269], [7.42, 2.819, 6.849], [1.883, 1.278, 8.847], [4.069, 4.158, 13.557], [0.444, 3.66, 6.039], [4.423, 2.023, 8.466], [1.805, 4.212, 6.771], [0.62, 0.262, 8.847], [5.421, 0.362, 12.307], [3.784, 10.035, 8.169], [9.432, 7.019, 6.548], [6.34, 7.835, 7.015], [3.974, 8.665, 13.009], [9.721, 4.853, 9.991], [6.705, 7.168, 10.076], [2.272, 5.932, 12.785], [8.34, 2.939, 5.441], [7.462, 1.465, 7.782], [7.431, 4.387, 14.713], [3.838, 0.262, 10.421], [4.343, 3.547, 12.075], [9.02, 5.534, 11.282], [3.694, 5.726, 13.591], [3.541, 6.37, 7.194], [8.438, 3.956, 7.525], [7.491, 0.186, 10.262], [2.795, 9.296, 5.871], [7.447, 3.05, 11.542], [5.598, 9.187, 6.451], [7.612, 9.614, 12.776], [0.24, 7.899, 6.004], [1.108, 9.759, 11.777], [8.185, 3.807, 22.578], [4.18, 1.724, 16.755], [8.038, 7.431, 20.461], [1.044, 10.388, 19.812], [8.184, 10.808, 22.578], [4.346, 2.054, 23.075], [9.446, 8.117, 14.484], [1.681, 7.303, 24.17], [8.229, 2.056, 24.535], [10.713, 7.305, 22.776], [10.712, 3.804, 22.778], [8.27, 3.663, 20.544], [2.976, 5.553, 24.546], [1.681, 3.803, 24.171], [4.218, 5.3, 20.78], [4.957, 6.35, 12.762], [1.495, 7.757, 15.2], [8.228, 5.555, 24.533], [6.936, 3.802, 24.165], [6.706, 9.104, 20.422], [9.598, 5.554, 23.062], [2.898, 10.864, 20.386], [5.082, 5.394, 18.863], [10.122, 9.362, 18.827], [0.535, 2.053, 24.591], [1.674, 2.207, 20.729], [9.178, 9.197, 16.993], [5.789, 2.052, 24.596], [2.358, 1.559, 18.383], [1.882, 3.02, 15.984], [1.682, 10.802, 24.171], [0.534, 5.554, 24.592], [2.935, 7.306, 22.589], [9.566, 3.706, 18.981], [2.613, 4.03, 20.519], [9.444, 1.988, 20.911], [2.203, 10.403, 17.084], [10.711, 10.803, 22.779], [4.214, 1.889, 20.97], [6.899, 2.102, 21.098], [5.459, 10.803, 22.783], [6.935, 7.302, 24.164], [2.976, 2.056, 24.547], [5.788, 9.052, 24.596], [10.191, 7.596, 16.224], [9.599, 2.054, 23.063], [10.324, 10.306, 12.548], [2.934, 3.808, 22.588], [8.186, 7.307, 22.578], [10.602, 5.466, 18.931], [6.393, 4.923, 17.209], [2.976, 9.055, 24.544], [4.348, 9.053, 23.073], [1.283, 5.483, 20.457], [2.851, 6.923, 16.724], [5.788, 5.553, 24.596], [8.228, 9.054, 24.532], [1.051, 6.19, 17.302], [7.734, 10.817, 20.532], [10.858, 1.983, 19.203], [0.534, 9.052, 24.593], [5.459, 3.803, 22.783], [6.328, 6.835, 19.595], [6.936, 10.802, 24.165], [9.599, 9.053, 23.062], [4.082, 9.216, 20.887], [6.569, 4.059, 19.606], [5.948, 9.046, 17.872], [5.46, 7.302, 22.781], [4.346, 5.553, 23.074], [2.934, 10.809, 22.588], [8.986, 5.568, 20.823], [4.145, 3.476, 19.048], [2.707, 8.987, 14.469], [3.577, 4.883, 17.184], [5.046, 8.532, 19.373], [9.216, 9.16, 20.799], [6.147, 0.992, 18.987], [10.745, 0.798, 17.398], [6.956, 11.051, 16.47], [4.016, 7.153, 18.446], [3.758, 10.052, 18.599], [2.982, 3.09, 17.249], [1.21, 8.72, 17.589], [3.664, 6.376, 15.039], [8.488, 2.761, 16.709], [3.616, 8.946, 16.131], [8.83, 0.75, 16.663], [1.941, 10.483, 15.079], [9.101, 5.785, 16.572], [1.528, 3.77, 18.586], [9.197, 0.564, 14.976], [5.493, 10.694, 17.347], [7.872, 4.429, 16.321], [8.868, 11.038, 18.878], [9.547, 7.338, 18.975], [5.566, 2.459, 19.862], [9.12, 9.706, 13.743]]}, "run_times": ["melt and quench of 2 cells with the learned potential PET-MAD, 64 runs (170 atoms): 2,052 to 5,872 s each on 4 vCPUs (AMD EPYC, Intel Xeon).", "r²SCAN relaxation, 127 runs (170 atoms): 117 to 719 s each on 16 vCPUs (AMD EPYC, Intel Xeon).", "HSE06 single point, 4 runs (170 atoms): 478 to 1,026 s each on 16 vCPUs (AMD EPYC, Intel Xeon)."]}